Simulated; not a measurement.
{"material": "amorphous Si₃₇Sr₃₇Al₂₆ oxide", "nominal_atomic_percent": {"Al": 10.4, "O": 60.0, "Si": 14.8, "Sr": 14.8}, "how_its_cells_were_made": "The learned potential PET-MAD-S 1.6 cooled 6 melts of about 101 atoms (starting temperature 3900 to 4200 K) at 86 to 92 K/ps, with its pressure corrected to DFT's, to 45% of their starting temperature, and then to 300 K in a few ps. VASP, in r²SCAN+rVV10 without spin, then relaxed each glass's atoms and volume at 0 K. Springs kept the hot anions from pairing. So fast a quench leaves more disorder than a real glass has, and the composition may really crystallise or unmix.", "cell": "Number 3 of 6. One cell's values scatter about the glass's.", "atoms_in_the_cell": {"Al": 12, "O": 63, "Si": 15, "Sr": 15}, "structure": {"method": "A learned potential's quench, last relaxed in r²SCAN+rVV10 by our DFT code.", "cubic_cell_side_angstrom": 11.598, "positions_angstrom": {"Al": [[10.59, 11.43, 5.53], [5.67, 10.8, 4.51], [4.25, 0.05, 7.15], [10.25, 8.13, 3.04], [1.6, 7.94, 2.81], [3.93, 3.43, 6.98], [7.28, 5.7, 10.92], [11.44, 11.58, 2.43], [5.41, 7.5, 9.43], [2.46, 1.08, 1.46], [6.06, 9.14, 7.1], [4.04, 8.11, 3.36]], "O": [[5.0, 7.93, 7.75], [0.83, 4.59, 2.5], [0.97, 7.0, 1.48], [11.38, 4.09, 7.82], [6.71, 5.77, 0.96], [1.32, 3.06, 9.52], [1.45, 2.34, 0.7], [5.66, 10.8, 6.39], [8.66, 2.34, 4.56], [0.44, 10.62, 6.13], [2.91, 10.58, 6.79], [1.2, 8.83, 7.89], [5.07, 4.27, 8.01], [4.0, 3.47, 10.42], [6.79, 9.83, 8.57], [7.44, 10.54, 4.35], [2.73, 7.1, 3.98], [4.18, 5.08, 1.32], [5.15, 7.52, 2.18], [1.51, 0.33, 2.71], [11.28, 10.28, 1.26], [10.47, 1.41, 6.28], [0.47, 5.99, 6.04], [7.03, 6.94, 9.74], [3.84, 1.89, 2.24], [10.46, 11.34, 3.83], [10.73, 1.4, 1.68], [9.29, 10.36, 6.19], [10.91, 5.38, 0.49], [4.22, 3.96, 5.29], [4.95, 9.0, 10.32], [4.7, 9.38, 4.31], [8.91, 5.06, 10.66], [10.42, 6.34, 2.96], [5.84, 2.68, 3.65], [6.38, 4.36, 10.2], [4.66, 11.31, 8.89], [2.4, 4.29, 7.33], [4.34, 6.1, 9.74], [9.22, 8.41, 4.42], [10.57, 3.01, 11.19], [9.83, 6.22, 7.42], [10.1, 4.16, 5.64], [4.32, 0.6, 4.69], [8.58, 2.73, 7.32], [1.18, 11.44, 8.62], [5.8, 5.25, 3.36], [8.83, 3.87, 1.51], [6.41, 11.05, 10.89], [5.78, 0.14, 2.82], [6.87, 4.43, 5.5], [0.25, 8.6, 3.7], [3.07, 11.56, 0.26], [1.26, 5.74, 9.27], [8.56, 0.6, 9.68], [9.42, 8.53, 1.58], [7.32, 8.55, 6.11], [8.79, 10.78, 0.4], [7.49, 1.45, 0.47], [3.92, 1.74, 7.32], [2.86, 9.07, 2.36], [0.08, 0.69, 10.87], [10.5, 8.99, 10.74]], "Si": [[11.56, 5.79, 1.94], [9.7, 4.24, 0.25], [4.86, 1.38, 3.37], [5.68, 10.31, 9.65], [9.96, 9.62, 0.52], [5.67, 4.1, 4.53], [1.26, 4.29, 8.53], [4.87, 4.54, 9.61], [11.51, 1.86, 0.34], [9.4, 2.64, 5.93], [1.43, 10.39, 7.45], [5.39, 5.94, 1.89], [8.29, 9.46, 5.2], [7.9, 0.25, 11.1], [10.84, 5.18, 6.71]], "Sr": [[1.1, 10.17, 10.8], [7.74, 0.39, 7.51], [2.16, 4.66, 0.08], [7.55, 4.94, 7.72], [4.81, 10.05, 1.08], [5.78, 3.09, 0.71], [2.88, 1.35, 9.8], [8.41, 0.9, 2.68], [8.58, 4.8, 3.64], [10.78, 1.71, 8.9], [2.73, 6.93, 7.66], [1.99, 4.82, 4.5], [2.35, 10.55, 4.39], [11.05, 8.21, 6.15], [10.58, 6.78, 9.86]]}}, "density": {"method": "The volume that VASP's r²SCAN+rVV10 gave after the learned potential's quench.", "known_error": "It was 4% from the measured density (root mean square) in 45 oxide glasses and dense films.", "g_per_cm3": 3.26}, "thermal_conductivity": {"method": "Calculated by the harmonic theory of Allen and Feldman, in r²SCAN+rVV10 without spin, by our plane-wave PAW DFT code. That relaxed the cell's atoms again at its volume, to 0.003 eV/Å, and found its force constants by perturbation theory, at 500 eV and Γ. They were interpolated to 4×4×4 wavevectors, with the long-ranged forces of the Born charges. A mode's diffusivity sums its couplings to the others by the heat flux, and we gave that sum's delta function a Gaussian's standard deviation of 1.2 meV, which is four spacings of the lower half of the modes. The modes have Bose–Einstein statistics, and the structure is frozen at every temperature. Anharmonicity, the long free paths of sound waves, any electrons' heat and a film's interfaces are left out.", "known_error": "It usually reads low, and it failed its check on films. For about 55 bulk oxide glasses at room temperature, it gave a median 0.8 of the measured value, and 0.65 to 1.1 for eight in ten. About a quarter of those were measured as diffusivities, which we multiplied by our own heat capacities. For 19 oxide and nitride films the median was 0.8 too, but that range was 0.5 to 1.6, and it predicted the changes between one laboratory's films no better than assuming none. In–Zn and In–Ga–Zn oxides read 0.45 to 0.75, and no oxide of Hf or Zr could be checked. Other temperatures are nearly unchecked, and the cold values can be much lower still, as Si₃N₄'s was at 100 K.", "at_300_k_w_per_m_k": 0.697, "along_x_y_and_z_at_300_k_w_per_m_k": [0.71, 0.689, 0.692], "by_temperature_w_per_m_k": {"100 K": 0.39, "150 K": 0.513, "200 K": 0.596, "250 K": 0.654, "300 K": 0.697, "400 K": 0.755, "500 K": 0.789, "600 K": 0.812}}, "dielectric_response": {"method": "Perturbation theory in r²SCAN+rVV10 by our DFT code, on a shifted 2×2×2 mesh, with the ions' part from the harmonic modes at Γ. One soft mode can dominate that part in a cell.", "known_error": "These weren't themselves checked against measurements. In 356 oxide cells both constants were a median 2% above those of a method in VASP, whose static constant erred by about 25% against measured oxides. That one was 1.6 to 1.8 times too high for five of nine films with much La or Zr, and only 0.4 to 0.6 of the four highest measured constants, those of Nb₂O₅, SrTa₂O₆, LaLuO₃ and a bismuth borate.", "electronic_dielectric_constant": 2.56, "static_dielectric_constant": 7.44, "mean_born_charges_e": {"Al": 2.54, "O": -1.76, "Si": 2.96, "Sr": 2.41}}, "run_times": ["r²SCAN+rVV10 relaxation, perturbation theory with a field and Allen–Feldman sums in our DFT code (105 atoms): 598 s on 16 vCPUs (AMD EPYC)."]}